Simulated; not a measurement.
{"formula": "Ti2O(PO4)2·2H2O", "space_group": "P-1", "property": "a calculation that gave no result", "of": {"calculation": "Bader's analysis"}, "method": {"name": "Bader's analysis, for the crystal as relaxed in r²SCAN", "program": "dft"}, "notes": ["The remaining notes are on the crystal's structure and ground state.", "In a wide-gap oxide of Ti, V, Nb, Ta, Mo or W, the gap in r²SCAN is typically 0 to 15% below the measured edge of absorption, by our tests."], "structure": {"cell": {"a": 5.166, "b": 8.725, "c": 9.787, "alpha": 73.41, "beta": 85.64, "gamma": 85.23}, "sites": [["Ti", "2i", 0.0541, 0.3721, 0.3058], ["Ti", "2i", 0.2658, 0.7629, 0.1608], ["H", "2i", 0.1462, 0.852, 0.4621], ["H", "2i", 0.2323, 0.6611, 0.9019], ["H", "2i", 0.4174, 0.5481, 0.8246], ["H", "2i", 0.3731, 0.7898, 0.5605], ["P", "2i", 0.2197, 0.172, 0.068], ["P", "2i", 0.2489, 0.3172, 0.6206], ["O", "2i", 0.0414, 0.7777, 1.0017], ["O", "2i", 0.031, 0.2176, 0.7083], ["O", "2i", 0.2031, 0.225, 0.206], ["O", "2i", 0.1883, 0.8224, 0.5616], ["O", "2i", 0.1912, 0.4952, 0.611], ["O", "2i", 0.2416, 0.5354, 0.2131], ["O", "2i", 0.2446, 0.6012, 0.8308], ["O", "2i", 0.2685, 0.2954, 0.4686], ["O", "2i", 0.2763, 0.9918, 0.1049], ["O", "2i", 0.4388, 0.2583, 0.9686], ["O", "2i", 0.4901, 0.7442, 0.3151]], "relaxed_in": "r²SCAN", "starting_structure": "a measured one from the Crystallography Open Database"}, "ground_state": {"method": "r²SCAN", "program": "dft", "energy_above_hull_meV_per_atom": 0, "magnetic_order": "none"}, "notes_on_the_results": {"notes": ["The DFT code has no result, since this run didn't finish."]}, "run_times": {"this_calculation": ["r²SCAN single point with Bader charges, stopped by an error, 3 runs (38 atoms, 105 k-points): 1.8 to 4.0 min each on 16 vCPUs (AMD EPYC), summing to 7.9 min."]}}